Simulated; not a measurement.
{"formula": "NH4NO3", "space_group": "P-42_1m", "property": "orbital make-up of the electronic states", "method": {"name": "r²SCAN+rVV10, with Löwdin's projections of the states", "program": "our DFT code", "known_error": "In our tests on 61 crystals, our DFT code and VASP agreed within 0.05 eV on a centre and 1 point on a share nine times in ten, but another choice of orbitals often changes a share by 10 to 60% of itself, and typically moves a centre by 0.1 eV, or by 0.3 for an early metal's d and 0.7 for a metal's p."}, "notes": ["Our DFT code projects the states on free atoms' orbitals, made orthogonal by Löwdin's method, and our own script averages over energy, so counts and shares are approximate.", "A shell's centre is the mean energy of the middle 80% of its filled states, over all its element's atoms, and its marks are the means around their 10% and 90% points. Its count includes its share of the bonds, so a formally empty shell has one too.", "What a shell has below the lowest energy that is counted, as in the 2s bands of N, O and F, is left out, so its count can be short.", "Energies are from the valence-band top, and states are counted down to −12 eV. A shell may have gaps between its marks, so its centre is a mean and needn't be a level. Weight in a distant band can pull a mark far out, and the centre too.", "The shares of the highest filled and the lowest empty state are means over any states that are degenerate with them. Those within 0.3 eV can differ, since a flatter band nearby can outweigh that state.", "The rest of the states lies in shells that aren't named, such as most elements' outer s, or in no orbital, as between the atoms.", "The remaining notes are on the crystal's structure and ground state.", "In a crystal of molecules, the gap in r²SCAN+rVV10 was typically 35 to 45% narrower than by G₀W₀ in our tests."], "structure": {"cell": {"a": 5.568, "c": 4.716}, "sites": [["N", "2a", 0, 0, 0], ["N", "2c", 0, 0.5, 0.4553], ["H", "8f", 0.0256, 0.1482, 0.8737], ["O", "2c", 0, 0.5, 0.1923], ["O", "4e", 0.3615, 0.8615, 0.4121]], "relaxed_in": "r²SCAN+rVV10", "starting_structure": "a calculated one from the Materials Project"}, "values": {"filled_shells": {"N 2p": {"electrons_per_atom": 3.0, "centre_eV": -7.37, "lower_mark_eV": -8.5, "upper_mark_eV": -6.4}, "H 1s": {"electrons_per_atom": 0.5, "centre_eV": -7.51, "lower_mark_eV": -9.0, "upper_mark_eV": -6.6}, "O 2p": {"electrons_per_atom": 4.5, "centre_eV": -3.09, "lower_mark_eV": -8.5, "upper_mark_eV": -0.5}}, "shares_within_0.3_eV_of_the_valence_band_top_percent": {"O 2p": 98, "N 2p": 1}, "shares_within_0.3_eV_of_the_conduction_band_bottom_percent": {"O 2p": 52, "N 2p": 39, "H 1s": 5, "the rest": 5}, "shares_of_the_highest_filled_state_percent": {"O 2p": 99}, "shares_of_the_lowest_empty_state_percent": {"O 2p": 48, "N 2p": 38, "H 1s": 7, "the rest": 7}}, "ground_state": {"method": "r²SCAN+rVV10", "program": "our DFT code", "energy_above_hull_meV_per_atom": 209, "magnetic_order": "none"}, "notes_on_the_results": {"notes": ["The remaining notes are on the crystal's structure and ground state.", "Another structure of this formula, one from the Materials Project in space group P1, made of separate H₂O and N₂O groups, lies 97 meV per atom below the crystal."]}, "run_times": {"this_property": ["Our DFT code, r²SCAN+rVV10 single point with density of states (18 atoms, 150 k-points, 1,200-point k-mesh for the density of states): 11 s on 16 vCPUs (AMD EPYC)."]}}